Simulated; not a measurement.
{"formula": "K3B6O10Cl", "space_group": "R3m", "property": "relaxed structure and ground state", "method": {"name": "r²SCAN+D4", "program": "dft", "in_general": "The crystal is relaxed with density functional theory in a plane-wave PAW code, using r²SCAN+D4, with spin. That is r²SCAN, a meta-GGA functional, with the D4 correction for dispersion forces. DFT starts from a learned potential's guess (PET-MAD or PET-OMat) where that lies near the starting structure, and from the starting structure too where the guess goes far. A few collinear magnetic orders are tried wherever a moment survives, and the relaxation keeps the starting symmetry unless such an order lowers it. All this is at 0 K, for perfectly ordered crystals, without zero-point energy, spin–orbit coupling or a Hubbard U. D4 adds an attraction between pairs of atoms, whose strength goes by their elements, their numbers of neighbours and their estimated charges, and a term for triples. For many elements the pairs' strength can change abruptly with the number of neighbours, which put steps of up to 40 meV per atom in the energies of their measured crystals as we scaled the cells. Such steps turned up with Be, Na, Mg, K, Ca, Cr, Mn, Fe, Co, Ni, Rb, Sr, Tc, Ru, Pd, In, Sn, Cs, Ba, Eu, Re, Os, Tl and Pb, though seldom with some of them. Smaller ones, of up to about 7 meV per atom, also turned up with some of the other elements, most often Mo and W."}, "notes": ["The dispersion term of r²SCAN+D4 can change abruptly with an atom's number of neighbours. As we scaled measured crystals' cells, this put steps of up to 12 meV per atom in the energies of some with K. We didn't check this crystal or its elements' references for such a step. One could make its cell and energy wrong."], "values": {"volume_Å3_per_atom": 12.85, "density_g_per_cm3": 2.44, "formation_energy_eV_per_atom": -2.577, "band_gap_eV": 6.14, "least_direct_gap_eV": 6.14, "magnetic_order": "none"}, "structure": {"cell": {"a": 10.054, "c": 8.805}, "sites": [["K", "9b", 0.1538, 0.8462, 0], ["B", "9b", 0.151, 0.849, 0.5545], ["B", "9b", 0.2461, 0.7539, 0.3356], ["O", "3a", 0, 0, 0.6591], ["O", "9b", 0.2235, 0.7765, 0.4939], ["O", "18c", 0.099, 0.4315, 0.2573], ["Cl", "3a", 0, 0, 0.2109]], "relaxed_in": "r²SCAN+D4", "starting_structure": "a measured one from the Crystallography Open Database", "before_relaxation": {"space_group": "R3m", "cell": {"a": 10.062, "c": 8.836}, "sites": [["K", "9b", 0.1538, 0.8462, 0], ["B", "9b", 0.1508, 0.8492, 0.5546], ["B", "9b", 0.2459, 0.7541, 0.336], ["O", "3a", 0, 0, 0.6602], ["O", "9b", 0.2232, 0.7768, 0.4936], ["O", "18c", 0.0991, 0.4316, 0.2577], ["Cl", "3a", 0, 0, 0.2112]]}}, "measured": ["Measured at an unlisted temperature: a = 10.062 Å and c = 8.836 Å (Wu et al., Journal of the American Chemical Society, 2011; COD 4106144). The relaxed volume is 0.5% smaller. In the measured cell, the relaxed fractional coordinates put every atom within 0.01 Å of its measured place."], "notes_on_the_results": {"notes": ["Relaxed K₃B₆O₁₀Cl: space group R3m, 20 atoms in the primitive cell, 12.85 Å³ per atom, 2.44 g/cm³", "Neighbours: K has 6 O (2 at 2.76, 2 at 2.77 and 2 at 2.83 Å) and 2 Cl at 3.26 and 3.31 Å. B1 has 3 O (2 at 1.36 and 1 at 1.37 Å). B2 has 4 O (1 at 1.45, 2 at 1.46 and 1 at 1.52 Å). O1 has 3 B at 1.52 Å. O2 and O3 have 2 B at 1.36 to 1.46 Å (124 to 129° apart) and 2 K at 2.76 to 2.83 Å. Cl has 6 K (3 at 3.26 and 3 at 3.31 Å). The shortest K–B distance is 3.12 Å.", "Formation energy: −2.577 eV per atom, from bcc K (space group Im-3m), α-rhombohedral B (space group R-3m), O₂ molecules and Cl₂ molecules.", "Magnetism: no moments survive from a start with parallel spins.", "Band gap (r²SCAN+D4): 6.14 eV, direct, at Γ."]}, "run_times": {"this_calculation": ["r²SCAN+D4 single point, 2 runs (20 atoms): 14 s (54 k-points, spin-polarised) and 14 s (160 k-points) on 4 vCPUs (AMD EPYC).", "r²SCAN+D4 relaxation (20 atoms, 54 k-points, 6 steps): 6 s on 16 vCPUs (AMD EPYC).", "r²SCAN+D4 single point with band energies (20 atoms, 54 k-points, bands at 44 k-points): 8 s on 16 vCPUs (AMD EPYC).", "r²SCAN+D4 single point with band energies (20 atoms, 54 k-points, bands at 3 k-points): 7 s on 4 vCPUs (AMD EPYC).", "Together these used 6.1 vCPU-minutes."]}}